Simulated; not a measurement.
{"step": "SiH2I* → SiHI* + H*", "face": "TaSi₂(10-12)", "about": "Part of a network of reactions for the thermal atomic layer deposition of TaSi2 on itself. The slab was cut from the crystal at rev-vdW-DF2's lattice (a = 4.800, c = 6.586 Å), and is 7.6 Å thick, with its lowest 52% of atoms held and Si outermost. In rev-vdW-DF2 it had the lowest surface energy of 24 endings of 6 low-index faces that aren't polar, each in its smallest cell, at chemical potentials midway between those of the film's equilibria with its two neighbouring solids. In rev-vdW-DF2's tests of this slab with Cl, CO and an adatom, a finer k-mesh than the energies' moved an energy of adsorption by up to 0.009 eV (0.6%), a wider cell (where the site was the same) by 0.01 eV (0.7%), and more held layers by 0.06 eV (3.8%), where the percentages are of those energies' mean size.", "method": "Plane-wave PAW DFT in our DFT code. rev-vdW-DF2 made the structures and vibrations, from starts that learned potentials proposed, and r²SCAN+rVV10, optB88-vdW and RPBE are single points on those structures. optB88-vdW is close kin to rev-vdW-DF2, so their agreement shows little, and RPBE has no dispersion, so it binds large fragments too weakly. A star marks what is adsorbed. Each fragment is alone in its cell on a clean face, where a film that grows is crowded and rough. Energies are electronic, with no zero-point energy unless they say so. The slab is Ta27Si60, with its lowest 45 atoms held, in a cell of 1.53 nm² by 25 Å, with a dipole correction. Its k-mesh is 2×2 shifted for structures and 3×3 shifted for energies, which are extrapolated from a Gaussian smearing of 0.2 eV. Each energy had a search for lower electronic states. rev-vdW-DF2's also tested for a magnet, and the other methods have spin only where it found one. Wavenumbers are with the slab held still, so by the reduced mass the stretch of a bond to one of its atoms is too low, by up to about half where that atom is much the lighter. Reactants and products are each at their lowest found, and apart, from runs that aren't among those timed here. Atoms count as bonded within 1.22 times the sum of their covalent radii plus 0.1 Å, and hollows of different stacking aren't told apart.", "search": "The learned potential PET-MAD began 18 scans and 40 guesses with the bonds half made, and refined the lowest, which it also tried at 24 other places. Another learned potential climbed from 32 copies of the lowest tops. DFT tried 3 of the lowest paths, and a lower one may exist. Moves between sites and conformers are taken to be faster than the step. One calculator jumped between all these structures, which is the likely cause of any warning on its trajectory's energy.", "known_errors": ["Against 15 barriers of small molecules on Ru, Rh, Ir and NiAl, derived from measurements (three are those of functionals that match molecular beams, one of them RPBE), the mean absolute error was 0.41 eV (46% of the mean size) in rev-vdW-DF2, 0.50 (55%) in r²SCAN+rVV10, 0.35 (39%) in optB88-vdW and 0.16 (18%) in RPBE. On average rev-vdW-DF2 put the 7 from the gas 0.56 eV (77%) too low, the 5 splittings on the surface 0.29 eV (31%) too low and the 3 recombinations 0.28 eV (22%) too high. In rev-vdW-DF2, 29 differences between them of over 0.2 eV (0.87 on average) were 58% off, and 86% had the right sign. So rev-vdW-DF2 missed our pass mark (0.2 eV and 25%, with differences under 50% off and 85% right in sign). RPBE met it. Trends between faces are barely tested. No measured case had a halogen, a precursor or a large ligand, or was on Mo or a silicide.", "A random 162 steps were searched again on PET-MAD alone, about three times as hard and from another seed. In rev-vdW-DF2 its top was over 0.1 eV lower (about 14% of a typical barrier) in 24, and that much higher in 11. Only 10 of the lower ones were converged saddles that lead to the products, and those were at most 0.5 eV lower.", "As a test of the program alone, VASP made r²SCAN+rVV10 single points on the same structures for 1099 steps of smaller fragments without spin. Its barriers differed from our DFT code's by a mean 0.004 eV (0.6% of their mean size), and by at most 0.03."], "outcome": "The top is a saddle that was converged on DFT's forces, with a negative curvature along its mode. DFT relaxations from its two sides gave the structures before and after it. Those could stop at 0.05 eV/Å, so either may be a shelf and no true minimum.", "top_above_the_reactants_eV": {"rev-vdW-DF2": 0.22, "r²SCAN+rVV10": 0.27, "optB88-vdW": 0.24, "RPBE": 0.24, "range": "0.05 eV, 21% of their mean size (0.05 eV without RPBE)"}, "reaction_energy_eV": {"rev-vdW-DF2": -0.34, "r²SCAN+rVV10": -0.39, "optB88-vdW": -0.19, "RPBE": -0.3, "range": "0.20 eV, 66% of their mean size (0.20 eV without RPBE)", "signs": "agree"}, "rates": {"about": "By transition-state theory, at kT/h over the highest in free energy of the top and the two sides, with no tunnelling, diffusion or count of equivalent paths. Where two fragments meet, a constant is per site, and is to be multiplied by both coverages. The adsorbate's atoms vibrate harmonically on a rigid slab, with imaginary modes and those under 50 cm⁻¹ raised to that, which understates the entropy of what is loosely bound.", "°C": [200, 300, 400], "forward": {"rev-vdW-DF2_zero_point_change_to_the_top_eV": -0.08, "rev-vdW-DF2_prefactor_over_the_top_at_300_°C_per_s": "9.3e+12", "log10_rate_constant_per_s": {"rev-vdW-DF2": [11.4, 11.8, 12.0], "r²SCAN+rVV10": [10.8, 11.3, 11.6], "optB88-vdW": [11.2, 11.5, 11.8], "RPBE": [11.1, 11.5, 11.8], "range": [0.6, 0.5, 0.4], "range_without_RPBE": [0.6, 0.5, 0.4]}}, "backward": {"rev-vdW-DF2_zero_point_change_to_the_top_eV": -0.03, "rev-vdW-DF2_prefactor_over_the_top_at_300_°C_per_s": "1.3e+13", "log10_rate_constant_per_s": {"rev-vdW-DF2": [7.4, 8.4, 9.2], "r²SCAN+rVV10": [6.3, 7.5, 8.4], "optB88-vdW": [8.8, 9.6, 10.2], "RPBE": [7.6, 8.6, 9.4], "range": [2.5, 2.1, 1.8], "range_without_RPBE": [2.5, 2.1, 1.8]}}}, "in_rev-vdW-DF2": {"apart": {"SiH2I*": "Si to 1 Si and 1 Ta; H to 1 Ta", "H*": "H to 1 Si and 1 Ta", "SiHI*": "Si to 2 Si and 2 Ta; H to 1 Ta"}, "along_the_path": {"before": {"eV_against_the_top_on_the_structures_mesh": -0.21, "parting_Si1–H2_Å": 1.61, "bonded": "Si to 1 Si and 1 Ta; H to 1 Ta"}, "top": {"eV_against_the_top_on_the_structures_mesh": 0.0, "parting_Si1–H2_Å": 2.2, "bonded": "Si to 1 Si and 1 Ta; H to 1 Si and 1 Ta"}, "after": {"eV_against_the_top_on_the_structures_mesh": -0.01, "parting_Si1–H2_Å": 2.46, "bonded": "Si to 1 Si and 1 Ta; H to 1 Si and 1 Ta"}}, "at_the_top": {"bonds_to_the_slab_Å": {"Si1–Si(s)": [2.32], "Si1–Ta(s)": [2.65], "H2–Si(s)": [1.88], "H2–Ta(s)": [1.9]}, "own_bonds_Å": {"Si1–H3": 1.49, "Si1–I4": 2.51}, "bader_charge_e": -0.5, "bader_charges_e": {"Si1": 0.99, "H2": -0.4, "H3": -0.62, "I4": -0.48}, "work_function_eV": {"clean": 4.94, "with_it": 5.0}, "d_band_centre_of_the_bonded_atoms_when_clean_eV": 0.61, "largest_move_of_a_slab_atom_Å": 0.24, "wavenumbers_cm-1": "328i 27 35 73 216 247 364 508 598 681 1386 2128", "structure_Å": "Si1 0.00 0.00 1.26; H2 -0.94 -1.83 0.48; H3 0.98 -0.33 2.33; I4 -2.04 0.62 2.58; Ta(s) -0.16 -1.16 -1.12; Si(s) 0.76 1.56 -0.29; Si(s) -2.57 -2.22 -0.36"}}, "run_times": ["a search for a fragment's poses with the learned potential PET-MAD (91 atoms): 237 s on 16 vCPUs (AMD EPYC).", "a search for a step's saddles with the learned potential PET-MAD (91 atoms): 1,273 s on 16 vCPUs (AMD EPYC).", "rev-vdW-DF2 search for a saddle and its ends in our DFT code, with the learned potential PET-MAD choosing the steps (91 atoms): 1,017 s on 16 vCPUs (AMD EPYC).", "rev-vdW-DF2 relaxation of a slab in our DFT code (87 atoms): 36 s on 16 vCPUs (AMD EPYC).", "rev-vdW-DF2 single point on a slab in our DFT code, with a search for lower electronic states, 3 runs (87 to 91 atoms): 24 to 388 s each on 16 vCPUs (AMD EPYC).", "r²SCAN+rVV10 single point on a slab in our DFT code, with a search for lower electronic states, 2 runs (87 to 91 atoms): 135 to 273 s each on 16 vCPUs (AMD EPYC).", "optB88-vdW single point on a slab in our DFT code, with a search for lower electronic states, 2 runs (87 to 91 atoms): 43 to 203 s each on 16 vCPUs (AMD EPYC, Intel Xeon).", "RPBE single point on a slab in our DFT code, with a search for lower electronic states, 2 runs (87 to 91 atoms): 48 to 102 s each on 16 vCPUs (AMD EPYC).", "searches for saddles and their ends with a learned potential, and not DFT (91 atoms): 17 s on one shared H100.", "rev-vdW-DF2 force constants of an adsorbate by finite differences in our DFT code (91 atoms): 615 s on 16 vCPUs (AMD EPYC)."]}